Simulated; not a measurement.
{"formula": "Ca2Al2O5", "space_group": "Ima2", "property": "point defect", "of": {"defect": "interstitial H"}, "method": {"name": "r²SCAN supercell at one k-point, searched from several starting structures in PBEsol, corrected for its size, and set against HSE06's band edges, with the energies of the states that are stable or nearly so from a larger supercell of 216 atoms", "program": "VASP 6.6.1, with our DFT code for the band edges and the permittivity, and pydefect 0.10.1 for the correction", "known_error": "Hydrogen's levels were 0.07 eV from measured ones on average in eight semiconductors, though in wide gaps it came out deep where a shallow state is also seen; formation energies were 0.5 eV off for Schottky and Frenkel pairs, nearly all in halides, and a like calculation of neutral oxygen vacancies was 0.8 eV off; those tests had no larger supercell."}, "notes": ["Charges from +1 to −1 were calculated, in a supercell of 90 atoms whose images lie 11.0 Å apart. There, at one mean-value k-point, away from Γ, VASP relaxed 25 defect structures with PBEsol, and then, with r²SCAN, the best at each charge that the defect held. A relaxation stops, often at its first step in the second functional, once it is predicted to gain under 4 meV more in the first or 8 meV in the second, and that gain is counted. One that runs out of steps may have up to 50 meV left. The size correction (after Kumagai and Oba) uses a static permittivity of 9.8 to 14.3 by axis.", "Only its likeliest places were calculated, so a lower one may have been missed. Only the nearest neighbours are listed, so longer bonds may be left out. HSE06 often makes so wide a gap too narrow, by a few tenths of an eV or, in the widest, by over 2 eV, so levels may lie further from one edge or both than is given, and one just inside the true gap may be missed. The edges' error also passes into the formation energies of charged states, and of those with a shallow or localised carrier.", "The remaining notes are on the crystal's structure and ground state.", "The measured crystal that matches it was made under high pressure, and may be only metastable at normal pressure.", "The gap in r²SCAN is typically 20 to 30% too narrow, by our tests."], "structure": {"cell": {"a": 14.374, "b": 5.404, "c": 5.228}, "sites": [["Ca", "8c", 0.1074, 0.0245, 0], ["Al", "4a", 0, 0, 0.4936], ["Al", "4b", 0.25, 0.5744, 0.0427], ["O", "4b", 0.25, 0.6365, 0.3791], ["O", "8c", 0.0104, 0.7477, 0.2447], ["O", "8c", 0.1412, 0.0562, 0.4792]], "relaxed_in": "r²SCAN", "starting_structure": "a measured one from the Crystallography Open Database"}, "values": {"host_band_gap_eV": 5.3, "stable_charges": [1, -1], "transition_levels": [{"charges": "+1/-1", "above_valence_band_eV": 2.85, "below_conduction_band_eV": 2.45}], "formation_energy_with_fermi_level_at_valence_band_top_eV": {"+1": -1.05, "-1": 4.65}, "formation_energy_with_fermi_level_in_mid_gap_eV": 1.6, "growth_for_these_energies": {"favours_the_defect": "most", "chemical_potentials_from_elements_at_0_K_eV": {"H": -0.71}, "in_equilibrium_with": ["H₂ gas at 1000 K and 1 bar"]}}, "ground_state": {"method": "r²SCAN", "program": "our DFT code", "energy_above_hull_meV_per_atom": 0, "magnetic_order": "none"}, "notes_on_the_results": {"notes": ["Aligned by the mean electrostatic potential, HSE06's valence-band top lies 0.80 eV below r²SCAN's, and its conduction-band bottom 0.18 eV above r²SCAN's, whose gap is 4.33 eV with the supercell's settings. Unless it is said below, a deep level stays put while those edges move, so its depth changes by that edge's shift.", "With r²SCAN, VASP also relaxed the states that are stable or nearly so in a larger supercell, of 216 atoms whose images lie 14.4 Å apart, and corrected them likewise. That changed their energies by 0.00 eV at +1, 0.00 eV at 0 and +0.02 eV at −1. The results include those changes, while the structures and any other state's energy are the first cell's. Counting from the valence-band top, the first cell alone gave (+1/−1) at 2.84 eV.", "The level (+1/−1) takes more than one electron at once (negative U), and there the charge 0 lies 1.19 eV higher.", "At a charge of +1, it has 1 O at 0.99 Å. At a charge of −1, it has 1 Al at 1.86 Å and 2 Ca at 2.34 Å.", "With the Fermi level at the valence-band top, the formation energy is 2.99 eV at a charge of 0. By these runs that charge is never stable.", "H₂ is taken as no richer than at 1000 K and 1 bar, and all else is at 0 K. Steam and hydrogen's other gaseous compounds are counted only as solids at 0 K, so in a crystal that hydrogen reduces easily the true formation energy is higher. With the Fermi level less than 1.05 eV above the valence-band top, or less than 0.65 eV below the conduction-band bottom, its energy is below zero, so it would form until it had pushed the Fermi level back."]}, "run_times": {"this_property": ["Our DFT code, r²SCAN single point (18 atoms, 72 k-points): 12 s on 4 vCPUs (AMD EPYC).", "Our DFT code, HSE06 single point with band energies (18 atoms, 32 k-points, bands at 2 k-points): 44 s on 16 vCPUs (AMD EPYC).", "Our DFT code, r²SCAN single point with band energies (18 atoms, 128 k-points, bands at 4 k-points): 16 s on 4 vCPUs (AMD EPYC).", "Our DFT code, r²SCAN DFPT Γ-point phonons, permittivity and Born charges with their ground state (18 atoms, 72 k-points, further k-points of its own for the field's response): 36 s on 16 vCPUs (AMD EPYC).", "pydefect, finite-size charge corrections, 27 runs: 2 to 3 s each on 4 vCPUs (AMD EPYC), summing to 64 s.", "Its runs, timed or not, include those on the perfect crystal, and any on an element, but not those behind its hull of competing phases."]}}